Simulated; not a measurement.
{"formula": "CrCo2Pt3", "space_group": "Cmmm", "property": "plasma frequency and Fermi velocity", "method": {"name": "r²SCAN", "program": "The DFT code and BoltzTraP2 26.3.1", "known_error": "In our tests on 28 metals, its plasma frequencies missed the measured ones by 13% in the median and were mostly too high, most of all in the magnets Fe and FeSn, at 1.7 and 2.6 times the measured."}, "notes": ["BoltzTraP2 interpolated the bands from 204 irreducible k-points. The sums over the Fermi surface are at 300 K, without spin–orbit coupling. The plasma frequency is Drude's, unscreened. All electrons are taken to have one mean free path λ, which isn't calculated. Correlations that make electrons heavier are left out.", "These are the figures of the magnetic order that is given, and can change much with that order.", "The remaining notes are on the crystal's structure and ground state.", "r²SCAN puts the magnetic metals Cr, Fe and Co too low in energy beside many of their compounds, so one that has been made can seem unstable, most of all where that element is among its competing phases.", "A non-collinear magnetic order, of which none was calculated, may be lower.", "r²SCAN can give a metal moments that are too large, or that the real one lacks, and can choose the wrong order."], "caution": "The crystal's structure or ground state is in some doubt; see the notes after the results.", "values": {"plasma_frequency_eV": 3.41, "rms_fermi_velocity_1e5_m_per_s": 3.41, "resistivity_times_mean_free_path_1e-16_ohm_m2": 16.0, "lowest_plasma_frequency_eV": 2.73, "highest_plasma_frequency_eV": 3.99, "resistivity_times_mean_free_path_along_best_axis_1e-16_ohm_m2": 11.7, "resistivity_times_mean_free_path_along_worst_axis_1e-16_ohm_m2": 23.0, "spin_polarisation_of_current_percent": 33}, "structure": {"cell": {"a": 3.861, "b": 11.527, "c": 7.439}, "sites": [["Cr", "4i", 0, 0.3349, 0], ["Co", "2a", 0, 0, 0], ["Co", "2d", 0, 0, 0.5], ["Co", "4j", 0, 0.3316, 0.5], ["Pt", "4l", 0, 0.5, 0.2548], ["Pt", "8n", 0, 0.1659, 0.2529]], "relaxed_in": "r²SCAN", "starting_structure": "a calculated one from the Alexandria database"}, "ground_state": {"method": "r²SCAN", "program": "dft", "energy_above_hull_meV_per_atom": 44, "magnetic_order": "ferrimagnetic"}, "notes_on_the_results": {"notes": ["The plasma frequency is 3.99 eV along a, 3.39 along b and 2.73 along c, with a root mean square of 3.41.", "The resistivity times λ is 11.7 × 10⁻¹⁶ Ω m² along a, 17.2 along b and 23.0 along c, with a harmonic mean of 16.0.", "The mean plasma frequency is 2.78 eV for the majority spin and 1.97 eV for the minority spin, which add in squares. In these sums the two spins have 0.25 and 0.27 states per eV and atom, with root-mean-square velocities of 4.02 and 2.74 × 10⁵ m/s. With one relaxation time, the current's spin polarisation is 33%, in favour of the majority spin.", "The remaining notes are on the crystal's structure and ground state.", "In its magnetic order, a distortion shifts atoms by up to 0.02 Å, which is averaged out in the structure that is given."]}, "run_times": {"this_property": ["r²SCAN single point with band energies, 3 runs (12 atoms, 540 k-points, spin-polarised): from 93 s (bands at 204 k-points) to 3.4 min (bands at 320 k-points) on 16 vCPUs (Intel Xeon), summing to 6.7 min.", "BoltzTraP2, band interpolation and Boltzmann transport, 2 runs (12 atoms, 16 bands): 6 s (88 irreducible k-points) and 7 s (204 irreducible k-points) on 4 vCPUs (AMD EPYC).", "Together these used 1.8 vCPU-hours."]}}